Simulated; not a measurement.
{"formula": "V4W2Ga3C3", "space_group": "C2/c", "property": "Bader charges", "method": {"name": "r²SCAN, with Bader's analysis of the density", "program": "our DFT code", "known_error": "In our tests on over 100 crystals, our DFT code's and VASP's mean charges of an element differed by 0.01 e in the median, and by about 0.3 e at most, in perchlorates, where our DFT code's match a calculation with all the electrons."}, "notes": ["A Bader charge is not an oxidation state: in a salt it's usually smaller, and in an alloy it also counts how the atoms share the space.", "Our own script averages the atoms' charges, and gives any maximum of the density on a bond between two like atoms of a non-metal or metalloid to those atoms.", "Electrons between the atoms, as in an electride, count as an atom's unless the density has a maximum there.", "The values leave out spin–orbit coupling."], "values": {"mean_charges_e": {"V": 1.22, "W": 0.9, "Ga": -0.49, "C": -1.73}, "mean_basin_volumes_Å3": {"V": 9.3, "W": 14.6, "Ga": 16.9, "C": 10.0}}, "structure": {"cell": {"a": 8.897, "b": 5.138, "c": 13.19, "beta": 102.99}, "sites": [["V", "8f", 0.112, 0.0833, 0.0863], ["V", "8f", 0.2213, 0.0835, 0.4137], ["W", "8f", 0.0536, 0.4165, 0.9103], ["Ga", "4e", 0, 0.9302, 0.25], ["Ga", "8f", 0.1736, 0.4096, 0.2502], ["C", "4c", 0.25, 0.25, 0], ["C", "8f", 0.0857, 0.243, 0.5]], "relaxed_in": "r²SCAN", "starting_structure": "a calculated one from the Open Quantum Materials Database"}, "ground_state": {"method": "r²SCAN", "program": "our DFT code", "energy_above_hull_meV_per_atom": 34, "magnetic_order": "none"}, "run_times": {"this_property": ["Our DFT code, r²SCAN single point with Bader charges (24 atoms, 297 k-points): 31 s on 16 vCPUs (AMD EPYC)."]}}